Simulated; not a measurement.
{"formula": "CsPuHCl6", "space_group": "P1", "property": "band gap", "method": {"name": "HSE06, without phonons or spin–orbit coupling", "program": "dft", "known_error": "We have no test on such magnets, and in our tests on four magnetic dioxides of actinides HSE06 missed the measured gap by 0.3 eV on average."}, "notes": ["The least direct gap is taken within one spin.", "Spin–orbit coupling, which is left out, splits a partly filled f shell, and may change this gap markedly.", "Coordinates of k are in the reciprocal axes of the conventional cell.", "The remaining notes are on the crystal's structure and ground state.", "A partly filled 5f shell has several states in r²SCAN, and a calculation can end in one that is up to 0.1 eV per atom above the lowest, with another gap and another ranking of the magnetic orders.", "r²SCAN puts the filled 5f levels of plutonium too high and the empty ones too low, so the real gap may be much wider than r²SCAN's, as it was by 1.5 to 2 eV in our tests of three dioxides.", "r²SCAN+rVV10 can choose the wrong magnetic order, or give one to a crystal that really has none."], "caution": "The crystal's structure or ground state is in some doubt; see the notes after the results.", "values": {"band_gap_eV": 2.72, "gap_type": "indirect, but nearly direct", "valence_top_at": "zone-boundary point k = (0.5, 0, 0)", "conduction_bottom_at": "zone-boundary point k = (0.5, −0.5, 0.5)", "least_direct_gap_eV": 2.74, "least_direct_gap_at": "zone-boundary point k = (0.5, 0, −0.5)", "band_gap_with_spin_orbit_eV": null}, "structure": {"cell": {"a": 6.15, "b": 7.027, "c": 7.337, "alpha": 102.11, "beta": 89.98, "gamma": 115.1}, "sites": [["Cs", "1a", 0, 0, 0], ["Pu", "1a", 0.7863, 0.281, 0.5748], ["H", "1a", 0.3527, 0.5413, 0.4935], ["Cl", "1a", 0.0545, 0.4943, 0.8842], ["Cl", "1a", 0.1732, 0.5336, 0.3788], ["Cl", "1a", 0.4882, 0.02, 0.7457], ["Cl", "1a", 0.5658, 0.1347, 0.2436], ["Cl", "1a", 0.5968, 0.5545, 0.6593], ["Cl", "1a", 0.9935, 0.0307, 0.4931]], "relaxed_in": "r²SCAN+rVV10", "starting_structure": "a calculated one from the Alexandria database"}, "ground_state": {"method": "r²SCAN+rVV10", "program": "dft", "energy_above_hull_meV_per_atom": 61, "band_gap_eV": 1.19, "band_gap_with_spin_orbit_eV": 1.18, "magnetic_order": "ferromagnetic", "kind_of_order_is_decided_in_this_method": false}, "notes_on_the_results": {"notes": ["Both edges belong to the majority spin.", "HSE06 with spin–orbit coupling isn't set up here for magnets. The change that the coupling makes in r²SCAN+rVV10 would leave a gap of 2.71 eV, but what it does to this partly filled shell there needn't hold in HSE06.", "The remaining notes are on the crystal's structure and ground state.", "The crystal's relaxation moved far from the starting structure.", "The ground state's moments on plutonium are the spins alone, without the orbital moments that spin–orbit coupling brings. The real moments on plutonium, and their order, may be quite different, or they may vanish.", "The magnetic order is undecided, since the lowest states are too close to rank with confidence."]}, "run_times": {"this_property": ["HSE06 single point with band energies, 2 runs (9 atoms, 36 k-points, bands at 7 k-points, spin-polarised): 7.0 to 19 min each on 16 vCPUs (Intel Xeon).", "PBEsol+U single point, 2 runs (9 atoms, 8 k-points, spin-polarised): 12 to 21 s each on 4 vCPUs (Intel Xeon).", "PBEsol+U search for the lowest filling of the orbitals (9 atoms, 8 k-points, spin-polarised, light settings): 28 s on 4 vCPUs (Intel Xeon).", "Together these used 7.0 vCPU-hours."]}}